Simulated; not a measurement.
{"series": "Knocking Ni off bare Ni(100), from atom 64", "what_changes": "the kick's angle from the normal, at one azimuth", "about": "These values are gathered from the members' own records, and the series may have further members that aren't given here. A pair of members is compared in the methods that have both. The methods disagree on it if two put it in opposite orders, each by more than any stated margin, and it's otherwise too close to tell if one is within that margin. Signs are counted likewise. A percentage is null where the mean size is within the margin. Agreement between methods doesn't show that they're right.", "quantities": [{"quantity": "the least kick that takes it off, in eV", "methods_and_checks": ["Molecular dynamics in r²SCAN in VASP, on few k-points, with each threshold found to within 3%. Where surfaces are compared, each has one site, chosen for its few bonds to the host, and beside a foreign atom if any is. It needn't be the easiest site. A group's atoms all get the same velocity, and the threshold for a recoil of just one of them could be quite different. A sample was searched again in other functionals. Three thresholds in r²SCAN were checked against electron-beam damage. A threshold's largest part is the energy to free an atom, which was checked by 24 elements' cohesive energies, without zero-point or spin–orbit terms. In r²SCAN those are a mean of 0.36 eV (6%) off, and the differences between elements 0.51 eV (25%), of which 94% have the right sign. The three thresholds meet the marks that were set beforehand, but those differences miss theirs, of 20%, so a comparison between elemental solids is rough."], "members": [{"member": "0°", "note": "Its own record lists doubts.", "r²SCAN": 5.76}, {"member": "25°", "note": "After a weaker kick it comes back while moving fast sideways, and might then bounce off. Its own record lists doubts.", "r²SCAN": 7.53}, {"member": "50°", "note": "The search was stopped unfinished, for want of computing time. A kick of 10.35 eV took the Ni off, as Ni. The threshold may be much lower. It probably has to squeeze past another atom. Its own record lists doubts."}]}, {"quantity": "the frozen removal energy, in eV", "methods_and_checks": ["In VASP, on few k-points. The energy to take the kicked atoms far away with every atom frozen, theirs and the slab's, as single points on the r²SCAN structure. The slab and the free atoms are each neutral, and each the lowest that a few starting spins led to. The other methods start from r²SCAN's electronic states, and only rVV10 has long-range dispersion. Nothing relaxes, so it's more than a desorption energy. It can't be measured."], "members": [{"member": "0°", "note": "Its own record lists doubts.", "r²SCAN": 5.19, "r²SCAN+rVV10": 5.46, "PBEsol": 6.21, "RPBE": 4.58}, {"member": "25°", "note": "Its own record lists doubts.", "r²SCAN": 5.19, "r²SCAN+rVV10": 5.46, "PBEsol": 6.21, "RPBE": 4.58}, {"member": "50°", "note": "Its own record lists doubts.", "r²SCAN": 5.19, "r²SCAN+rVV10": 5.46, "PBEsol": 6.21, "RPBE": 4.58}], "agreement": {"margin": 0.1, "all methods": {"on_each_member's_sign": {"agree": 3, "disagree": 0}, "on_each_pair's_order": {"agree": 0, "disagree": 0, "too_close_to_tell": 3}}, "r²SCAN+rVV10 against r²SCAN": {"on_each_member's_sign": {"agree": 3, "disagree": 0}, "on_each_pair's_order": {"agree": 0, "disagree": 0, "too_close_to_tell": 3}, "mean_difference": 0.27, "mean_absolute_difference_as_percent_of_the_mean_size": 5.2, "mean_absolute_difference_in_changes_between_members_as_percent_of_their_mean_size": null}, "PBEsol against r²SCAN": {"on_each_member's_sign": {"agree": 3, "disagree": 0}, "on_each_pair's_order": {"agree": 0, "disagree": 0, "too_close_to_tell": 3}, "mean_difference": 1.02, "mean_absolute_difference_as_percent_of_the_mean_size": 19.7, "mean_absolute_difference_in_changes_between_members_as_percent_of_their_mean_size": null}, "RPBE against r²SCAN": {"on_each_member's_sign": {"agree": 3, "disagree": 0}, "on_each_pair's_order": {"agree": 0, "disagree": 0, "too_close_to_tell": 3}, "mean_difference": -0.61, "mean_absolute_difference_as_percent_of_the_mean_size": 11.8, "mean_absolute_difference_in_changes_between_members_as_percent_of_their_mean_size": null}}}]}